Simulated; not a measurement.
{"material": "amorphous Al₆₅B₃₅ oxide", "family": "silicate glasses and oxynitrides", "design": {"base": "Al", "second": "B", "second_percent": 35, "third": null, "third_percent": 0, "fourth": null, "fourth_percent": 0, "nitrogen": 0}, "nominal_atomic_percent": {"Al": 26.0, "B": 14.0, "O": 60.0}, "method": "One cell of this glass, which learned potentials quenched from the melt and DFT then relaxed. One cell's values scatter about the glass's. Springs kept the hot anions from pairing. So fast a quench leaves more disorder than a real glass has, and the composition may really crystallise or unmix. VASP then calculated the cells in r²SCAN+rVV10 at one k-point, without spin. A cell counts as relaxed if no force is over 0.15 eV/Å. A learned potential proposes how the ions follow a strain or a field, and directions in which it slides are pinned. That can leave one cell's modulus a fifth too high. The moduli are Voigt's averages, an upper bound. Neighbours are counted within 1.32 times the cation's usual distance to its three nearest anions, and their means are over the cations. The mean bond length averages each kind of bond's median. The formation energy is from the elements' crystals and molecules, whose runs had their own cutoff and k-meshes, with no correction. The electrons' responses are plain r²SCAN's. The spectrum is of independent electrons on a finer mesh, with the empty bands raised by HSE06's shift. Tauc's line is fitted where α is 30,000 to 200,000 per cm, and no gap is given where it ends well below the cells' lowest transitions. The index is at 633 nm, from ε∞ in a finite field, with that spectrum's dispersion.", "check_against_measurements": {"summary": "Against measurements on dense films and bulk glasses of oxides and oxynitrides, this method's mean error, and its root-mean-square error in a change, were: density 1% low and 5% (45 cases); Young's modulus 18% low and 21% (29 cases); index 1% high and 3% (34 cases); dielectric constant κ 3% low and 37% (76 cases); Tauc gap 13% low and 23% (31 cases, and 1 with no value). Over amorphous materials of all sorts, they were 1% high and 2% for 50 bond lengths, and 1% high and 13% for 53 coordination numbers. No formation energy or thermal conductivity was compared.", "properties": {"density": {"bar": "met", "least_change_taken_as_resolved": "12%"}, "Young's modulus": {"bar": "missed, with an error in a change of 21% (23% among films), against a bar of 11% and 64% for predicting no change", "least_change_taken_as_resolved": "26%"}, "refractive index": {"bar": "missed, with an error in a change of 4.1% among films, against a bar of 3.5% and 19% for predicting no change", "least_change_taken_as_resolved": "7%"}, "dielectric constant κ": {"bar": "missed, with an error in a change of 37% (45% among films), against a bar of 15% and 90% for predicting no change", "least_change_taken_as_resolved": "57%"}, "Tauc gap": {"bar": "missed, with an error in a change of 23%, against a bar of 9% and 39% for predicting no change", "least_change_taken_as_resolved": "26%"}, "mean bond length": {"bar": "missed, with an error in a change of 2.7% among films, against a bar of 2% and 22% for predicting no change", "least_change_taken_as_resolved": "4%"}, "mean coordination number": {"bar": "missed, with an error in a change of 13% (15% among films), against a bar of 10% and 69% for predicting no change", "least_change_taken_as_resolved": "17%"}}}, "atoms_in_the_cell": {"Al": 26, "B": 14, "O": 60}, "density_g_per_cm3": 2.842, "youngs_modulus_gpa": 121.853, "mean_coordination": 4.275, "mean_bond_length_angstrom": 1.717, "formation_energy_ev_per_atom": -2.967, "bulk_modulus_gpa": 89.026, "shear_modulus_gpa": 47.903, "failures": [], "structure_from_the_learned_potential": {"cubic_cell_side_angstrom": 10.213, "positions_angstrom": {"Al": [[9.643, 3.41, 4.315], [6.436, 0.108, 6.225], [2.095, 0.954, 0.676], [4.199, 7.867, 8.295], [9.441, 6.753, 6.558], [9.946, 2.385, 9.38], [7.742, 5.502, 8.221], [2.14, 4.155, 0.135], [2.506, 4.842, 3.28], [3.359, 10.168, 4.981], [6.445, 4.439, 10.172], [9.748, 1.279, 6.407], [8.299, 0.515, 3.763], [9.514, 4.448, 1.196], [0.152, 4.177, 6.892], [1.95, 0.115, 8.335], [9.808, 6.062, 3.852], [4.114, 6.169, 1.036], [4.54, 2.782, 1.086], [2.096, 7.732, 3.281], [6.728, 2.214, 8.623], [4.229, 9.369, 0.142], [7.587, 6.667, 1.4], [0.353, 9.003, 5.675], [7.72, 2.117, 0.907], [7.492, 7.707, 4.293]], "B": [[7.101, 9.51, 1.951], [1.778, 2.428, 4.704], [5.035, 3.56, 3.757], [6.59, 7.448, 6.714], [10.179, 1.666, 2.165], [5.145, 7.047, 3.038], [2.136, 7.492, 7.141], [4.684, 10.153, 2.38], [8.588, 8.759, 10.14], [4.519, 0.44, 7.675], [8.524, 9.442, 7.803], [2.613, 5.188, 7.803], [6.981, 2.528, 4.969], [0.064, 7.498, 1.029]], "O": [[9.474, 5.467, 7.864], [7.76, 3.97, 1.076], [5.983, 3.411, 4.783], [4.855, 4.553, 0.613], [5.135, 2.698, 2.707], [9.516, 6.307, 1.027], [4.601, 9.993, 6.29], [3.917, 0.562, 1.405], [7.222, 6.058, 9.865], [9.747, 5.017, 5.383], [2.851, 2.623, 0.609], [8.178, 0.383, 7.106], [0.981, 7.877, 1.917], [3.365, 1.093, 7.951], [7.633, 0.654, 1.898], [4.155, 4.591, 3.808], [5.579, 7.22, 7.512], [2.002, 8.962, 4.593], [7.563, 6.441, 6.687], [9.233, 8.439, 7.283], [6.903, 8.561, 5.941], [6.822, 3.997, 8.447], [9.503, 0.057, 4.972], [9.88, 8.387, 0.014], [9.783, 2.685, 7.629], [1.458, 6.185, 3.846], [0.808, 0.093, 6.928], [3.759, 7.233, 2.695], [5.671, 9.436, 1.635], [1.044, 0.912, 2.094], [6.845, 1.117, 4.768], [1.836, 4.501, 6.985], [0.565, 2.527, 5.45], [4.458, 9.97, 3.643], [9.598, 2.326, 1.102], [4.137, 7.529, 10.072], [0.992, 7.354, 6.483], [2.974, 4.891, 9.048], [8.238, 2.868, 5.341], [9.395, 1.891, 3.297], [5.987, 2.338, 0.098], [9.361, 7.574, 4.892], [3.062, 6.49, 7.411], [1.731, 3.347, 3.698], [5.809, 1.266, 7.516], [8.015, 9.358, 9.09], [7.509, 9.174, 3.31], [7.752, 8.488, 1.04], [5.746, 7.256, 4.178], [9.761, 4.494, 2.917], [2.707, 1.539, 4.954], [5.784, 6.603, 1.861], [4.881, 9.558, 8.705], [8.225, 1.848, 9.44], [2.514, 9.68, 10.004], [8.144, 6.51, 3.111], [0.402, 4.035, 10.047], [2.55, 5.232, 1.498], [0.994, 1.218, 9.447], [2.642, 8.644, 7.652]]}}, "structure_relaxed_by_dft": {"cubic_cell_side_angstrom": 10.194, "positions_angstrom": {"Al": [[9.639, 3.407, 4.298], [6.402, 0.116, 6.201], [2.101, 0.967, 0.689], [4.197, 7.836, 8.295], [9.43, 6.728, 6.538], [9.935, 2.367, 9.369], [7.708, 5.49, 8.197], [2.14, 4.169, 0.121], [2.492, 4.845, 3.257], [3.336, 10.15, 4.979], [6.412, 4.399, 10.155], [9.738, 1.274, 6.394], [8.274, 0.51, 3.758], [9.505, 4.455, 1.177], [0.145, 4.157, 6.873], [1.94, 0.095, 8.342], [9.788, 6.053, 3.831], [4.117, 6.15, 1.051], [4.518, 2.714, 1.101], [2.089, 7.73, 3.28], [6.727, 2.203, 8.595], [4.266, 9.348, 0.159], [7.56, 6.636, 1.39], [0.34, 8.981, 5.677], [7.715, 2.11, 0.906], [7.483, 7.68, 4.294]], "B": [[7.083, 9.475, 1.944], [1.789, 2.434, 4.701], [5.039, 3.584, 3.75], [6.572, 7.438, 6.694], [10.166, 1.66, 2.169], [5.131, 7.016, 3.063], [2.138, 7.469, 7.127], [4.681, 10.179, 2.377], [8.554, 8.742, 10.11], [4.502, 0.438, 7.671], [8.499, 9.426, 7.773], [2.622, 5.156, 7.748], [6.971, 2.547, 4.965], [0.067, 7.505, 1.021]], "O": [[9.446, 5.448, 7.845], [7.757, 3.962, 1.064], [5.98, 3.448, 4.787], [4.829, 4.525, 0.636], [5.157, 2.708, 2.713], [9.506, 6.305, 1.01], [4.577, 9.964, 6.275], [3.974, 0.677, 1.396], [7.192, 6.03, 9.849], [9.733, 5.011, 5.364], [2.816, 2.642, 0.627], [8.159, 0.4, 7.089], [0.973, 7.888, 1.925], [3.346, 1.086, 7.961], [7.615, 0.641, 1.883], [4.143, 4.608, 3.776], [5.576, 7.2, 7.509], [1.989, 8.945, 4.602], [7.55, 6.426, 6.65], [9.211, 8.425, 7.244], [6.883, 8.56, 5.927], [6.8, 3.983, 8.416], [9.481, 0.054, 4.962], [9.856, 8.399, 0.009], [9.773, 2.67, 7.622], [1.45, 6.182, 3.833], [0.804, 0.084, 6.93], [3.749, 7.223, 2.712], [5.638, 9.415, 1.621], [1.061, 0.911, 2.117], [6.822, 1.134, 4.754], [1.83, 4.493, 6.92], [0.567, 2.518, 5.441], [4.411, 9.949, 3.623], [9.593, 2.311, 1.094], [4.141, 7.504, 10.066], [0.99, 7.332, 6.473], [2.987, 4.828, 8.986], [8.235, 2.87, 5.334], [9.357, 1.892, 3.289], [5.985, 2.349, 0.092], [9.346, 7.556, 4.875], [3.078, 6.469, 7.381], [1.725, 3.35, 3.687], [5.788, 1.269, 7.497], [7.961, 9.308, 9.049], [7.474, 9.147, 3.309], [7.728, 8.457, 1.036], [5.74, 7.206, 4.207], [9.75, 4.487, 2.897], [2.731, 1.555, 4.955], [5.771, 6.577, 1.879], [4.885, 9.535, 8.692], [8.217, 1.836, 9.42], [2.551, 9.667, 10.036], [8.126, 6.49, 3.097], [0.404, 4.028, 10.008], [2.527, 5.252, 1.479], [0.99, 1.188, 9.448], [2.629, 8.615, 7.677]]}}, "run_times": ["melt and quench on the learned potential PET-MAD-S 1.6 (with VASP's single points, to correct its pressure), 6 runs (100 atoms): 6,160 to 7,909 s each on 4 vCPUs (AMD EPYC).", "r²SCAN+rVV10 relaxation in VASP, 6 runs (100 atoms): 205 to 458 s each on 16 vCPUs (AMD EPYC, Intel Xeon).", "r²SCAN response to a field in VASP, 4 runs (100 atoms): 666 to 1,438 s each on 16 vCPUs (AMD EPYC).", "r²SCAN+rVV10 force constants in VASP, 4 runs (100 atoms): 356 to 914 s each on 16 vCPUs (AMD EPYC, Intel Xeon).", "r²SCAN+rVV10 elastic constants in VASP, 6 runs (100 atoms): 471 to 1,249 s each on 16 vCPUs (AMD EPYC, Intel Xeon).", "HSE06 levels in VASP, 4 runs (100 atoms): 81 to 263 s each on 16 vCPUs (AMD EPYC).", "r²SCAN optical spectrum in VASP, 4 runs (100 atoms): 308 to 485 s each on 16 vCPUs (AMD EPYC)."]}